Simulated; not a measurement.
{"formula": "LuVO3", "space_group": "Pnma", "property": "pair of antisites", "of": {"defect": "Lu and V on each other's sites", "charge": 0}, "method": {"name": "r²SCAN+U (U = 1 eV on V) supercell, relaxed in a fixed cell", "program": "dft", "known_error": "It wasn't checked against measurement; in seven tests a larger cell changed it by up to 0.34 eV, and may change it by more where the two atoms aren't neighbours or leave their sites."}, "notes": ["Two nearby atoms of unlike elements, from among Lu and V, were exchanged in a ferromagnetic supercell of 80 atoms that repeats every 10.4 Å, and all atoms were relaxed in the fixed cell.", "Only the neutral defect was calculated, though in a crystal with a gap a charged one may cost less.", "The remaining notes are on the crystal's structure and ground state.", "In our tests on oxides, the gap in r²SCAN with a U missed measured ones by 0.5 eV on average, and was about as often too wide as too narrow.", "r²SCAN+U can choose the wrong magnetic order, or give one to a crystal that really has none."], "caution": "Some of these results are doubtful; see the notes after them.", "structure": {"cell": {"a": 5.634, "b": 7.479, "c": 5.195}, "sites": [["Lu", "4c", 0.0737, 0.25, 0.4784], ["V", "4a", 0, 0, 0], ["O", "4c", 0.4494, 0.25, 0.6252], ["O", "8d", 0.1864, 0.5617, 0.6912]], "relaxed_in": "r²SCAN+U (U = 1 eV on V)", "starting_structure": "a calculated one from the Materials Project"}, "values": {"energy_to_exchange_two_nearby_atoms_eV": 2.05}, "ground_state": {"method": "r²SCAN+U", "program": "dft", "energy_above_hull_meV_per_atom": 0, "magnetic_order": "ferromagnetic"}, "notes_on_the_results": {"notes": ["The cheapest pair is Lu–V (3.14 Å), whose exchange takes 2.05 eV.", "The mean distance to the atoms that were nearest to each site goes from 2.21 to 2.03 Å with V on Lu's site (4 O, which end at 1.93 to 2.12 Å) and from 2.02 to 2.15 Å with Lu on V's site (6 O). The distances that shorten by 0.4 Å or more, to under 3.6 Å, are 1 O–V from 2.66 to 2.21 Å and 1 O–V from 3.63 to 3.22 Å.", "The exchanged atoms' moments: V +1.6 μB, against +1.5 on its own site. Each is counted in a sphere whose size follows the atom's shortest bond, so part of a change can come from that. The crystal's gap in r²SCAN+U is 1.03 eV, and the swap leaves no level deep in it, and no free electrons or holes.", "With a U, electrons can settle in several states. Those beside the swap weren't fully searched, and no start moved an electron between atoms, so a lower state may have been missed.", "A learned potential (PET-OMat) gave DFT its first guesses, and found no other low minimum by pushing the atoms around this pair, leaving aside any in which it goes back. Also relaxed: Lu–V (3.05 Å), 0.02 eV higher; Lu–V (3.32 Å), 0.13 eV higher."]}, "run_times": {"this_property": ["The learned potential PET-OMat, relaxations of a supercell with an antisite pair (80 atoms, 3 defect positions): 51 s on 16 vCPUs (AMD EPYC).", "r²SCAN+U relaxation in a fixed cell, 4 runs (80 atoms, 8 k-points, spin-polarised): from 2.3 min (5 steps) to 6.0 min (10 steps) on 16 vCPUs (AMD EPYC), summing to 19 min.", "r²SCAN+U single point, 7 runs (spin-polarised): from 20 s (20 atoms, 108 k-points) to 4.2 min (80 atoms, 3×3×3 k-mesh) on 16 vCPUs (AMD EPYC), summing to 20 min.", "r²SCAN+U single point (20 atoms, 32 k-points, spin-polarised): 23 s on 4 vCPUs (AMD EPYC).", "Together these used 11 vCPU-hours.", "Its runs, timed or not, include those on the perfect crystal."]}}